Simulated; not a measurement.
{"formula": "MnZrV2O6", "space_group": "P1", "property": "effective masses", "method": {"name": "r²SCAN+U without spin–orbit coupling or phonons, as the bare bands' conductivity masses, averaged over each edge's carriers at 300 K", "program": "The DFT code and BoltzTraP2 26.3.1"}, "notes": ["A carrier's mass is the harmonic mean over directions.", "The distance to the next band is the least at one k-point, among the states within 0.1 eV of the edge.", "A density-of-states mass is that of one band with both spins which would hold as many carriers.", "The moments are held in their order, which a real crystal may have lost at 300 K. Another order, even of nearly the same energy, can halve or double a heavy mass.", "These masses can depend strongly on the U, and with the same U two codes differed by a quarter in one of our tests. Real carriers in such a crystal may hop as small polarons, which are left out.", "Coordinates of k are in the reciprocal axes of the conventional cell.", "The remaining notes are on the crystal's structure and ground state.", "In our tests on oxides, the gap in r²SCAN with a U missed measured ones by 0.5 eV on average, and was about as often too wide as too narrow.", "r²SCAN+U can choose the wrong magnetic order, or give one to a crystal that really has none."], "caution": "Some of these results are doubtful; see the notes after them.", "values": {"electron_mass_mₑ": 6.2, "electron_masses_by_direction_mₑ": {"at 20° from the normal to the bc plane": 3.7, "along [1−1−1]": 7.2, "at 11° from [01−1]": 13}, "electron_density_of_states_mass_mₑ": 4.0, "effective_density_of_conduction_states_at_300_K_per_cm3": 2e+20, "conduction_bottom_at": "zone-boundary point k = (0.5, 0, −0.5)", "distance_to_the_next_conduction_band_of_its_spin_eV": 0.25, "distance_to_the_conduction_bottom_of_the_other_spin_eV": 0.98, "hole_mass_mₑ": 6.1, "hole_masses_by_direction_mₑ": {"at 22° from the normal to the ac plane": 3.7, "at 10° from [10−1]": 7.4, "at 18° from [1−11]": 11}, "hole_density_of_states_mass_mₑ": 5.3, "effective_density_of_valence_states_at_300_K_per_cm3": 3.1e+20, "valence_top_at": "near k = (−0.17, 0.12, 0.04)", "distance_to_the_next_valence_band_of_its_spin_eV": 0.08, "distance_to_the_valence_top_of_the_other_spin_eV": 0.82}, "structure": {"cell": {"a": 5.226, "b": 5.243, "c": 5.515, "alpha": 89.34, "beta": 117.98, "gamma": 119.82}, "sites": [["Mn", "1a", 0, 0, 0], ["Zr", "1a", 0.9984, 0.4945, 0.4847], ["V", "1a", 0.576, 0.2864, 0.8586], ["V", "1a", 0.5754, 0.7887, 0.356], ["O", "1a", 0.069, 0.4101, 0.1448], ["O", "1a", 0.0877, 0.1742, 0.6431], ["O", "1a", 0.4684, 0.8943, 0.6377], ["O", "1a", 0.4918, 0.0703, 0.1499], ["O", "1a", 0.7345, 0.5561, 0.6367], ["O", "1a", 0.7364, 0.6625, 0.1548]], "relaxed_in": "r²SCAN+U (U = 1.7 eV on Mn and 1 eV on V)", "starting_structure": "a calculated one from the Alexandria database"}, "ground_state": {"method": "r²SCAN+U", "program": "dft", "energy_above_hull_meV_per_atom": 82, "magnetic_order": "ferrimagnetic"}, "notes_on_the_results": {"notes": ["HSE06 puts the conduction bottom at Γ, so the electrons' masses may differ from these.", "HSE06 puts the valence top at Γ, so the holes' masses may differ from these.", "The gap of these bands, 1.07 eV, is well under HSE06's, 2.47, but HSE06 can overstate the gaps of such compounds, so either may be the nearer."], "on_the_method": {"known_error": "We have no test on magnets or on bands as narrow as its electrons' and holes', whose masses depend strongly on the functional and the U, and whose real carriers often hop as small polarons."}}, "run_times": {"this_property": ["r²SCAN+U single point with band energies, 5 runs (10 atoms, 7×7×7 k-mesh, spin-polarised): from 19 s (bands at 1 k-point) to 42 s (bands at 320 k-points) on 16 vCPUs (AMD EPYC), summing to 2.7 min.", "BoltzTraP2, band interpolation and Boltzmann transport (10 atoms, 6 bands, 531 irreducible k-points): 7 s on 4 vCPUs (AMD EPYC).", "Together these used 44 vCPU-minutes."]}}